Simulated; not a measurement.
{"formula": "Ba3Pd4Bi4", "space_group": "Pmmm", "property": "optical response and colour of a metal", "method": {"name": "r²SCAN+rVV10", "program": "dft", "known_error": "In our tests on 21 metals, its reflectance near 633 nm missed the measured one by 4 percentage points in the median, but by 19 to 28 in copper, TiN and AuAl₂, and in an earlier test by 38 in VN."}, "notes": ["The spectrum is that of independent particles, without local fields or spin–orbit coupling. The free electrons' damping isn't calculated, but taken as 0.1 eV. The transitions between bands are smeared by 0.1 eV, and their lifetimes, which would smooth peaks and dips, are left out.", "A reflectance is a flat surface's at normal incidence, and the colour is that of its mirror reflection in daylight. They and ε are means over polarisations. The film is free-standing and has that mean ε, and the sunlight is AM1.5G. The sphere is far smaller than the wavelength, and a value for a range is a mean over photon energy.", "The lowest plasmon is taken as the first energy at which ε₁ rises through zero with an ε₂ under 2, or under 5 if that zero is sharp. The strongest peak of energy loss can lie far higher. Over 8 eV ε₁ often grazes zero, so the plasmon can be many eV wide, and another zero could have counted. Its energy hasn't been tested against measurement."], "values": {"unscreened_plasma_energy_of_free_electrons_eV": 3.26, "least_unscreened_plasma_energy_over_polarisations_eV": 2.96, "polarisation_of_plasmon_and_onset": "along c", "lowest_plasmon_eV": 11.05, "interband_onset_eV": null, "reflectance_percent": {"450 nm": 41, "550 nm": 42, "633 nm": 41, "650 nm": 40}, "permittivity_at_633_nm": {"ε1": 3.9, "ε2": 10}, "interband_ε2": {"0.5 eV": 20, "0.75 eV": 18, "1 eV": 14, "1.25 eV": 11, "1.5 eV": 12, "2 eV": 10, "3 eV": 9.7, "5 eV": 6.4}, "colour_CIELAB": {"L*": 71, "a*": -2, "b*": 1, "C*": 2}, "sunlight_absorbed_by_an_opaque_piece_percent": 56, "daylight_through_a_10_nm_film_percent": 39, "width_of_hyperbolic_range_eV": 0.0, "absorption_of_a_small_sphere_in_water_um2_per_um3": {"400 to 700 nm": 18, "700 to 1350 nm": 8.1}, "mean_interband_ε2_from_800_to_2500_nm": 15}, "structure": {"cell": {"a": 4.725, "b": 4.845, "c": 13.869}, "sites": [["Ba", "1a", 0, 0, 0], ["Ba", "2r", 0, 0.5, 0.3079], ["Pd", "1c", 0, 0, 0.5], ["Pd", "1h", 0.5, 0.5, 0.5], ["Pd", "2s", 0.5, 0, 0.1908], ["Bi", "2s", 0.5, 0, 0.3875], ["Bi", "2t", 0.5, 0.5, 0.1106]], "relaxed_in": "r²SCAN+rVV10", "starting_structure": "a calculated one from the Open Quantum Materials Database"}, "ground_state": {"method": "r²SCAN+rVV10", "program": "dft", "energy_above_hull_meV_per_atom": 32, "magnetic_order": "none"}, "notes_on_the_results": {"notes": ["The free electrons' plasma energy is 3.26 eV (3.0 along a, 3.3 along b and 3.5 along c). The plasmon is given for light polarised along c, where the crystal conducts best. That polarisation's ε₁ first rises through zero at 2.84 eV, but with an ε₂ of 8.0 that is too damped to count as a plasmon. The lowest zero that is sharp, or has little loss, is the plasmon at 11.05 eV.", "For light polarised along c, the ε₂ of the transitions between bands is already over 1 at 0.3 eV, the lowest energy that is looked at, so no onset is given. A clear window, in which it stays under 1 just above the plasmon, is looked for only where the plasmon lies under 5 eV.", "At 633 nm, by axis, ε is 9.0 + 5.0i along a, 5.9 + 11i along b and −3.4 + 15i along c. Depending on the polarisation, it reflects 29% along a, 38% along b and 54% along c, a contrast of 25 points.", "Between 0.5 and 5 eV, a small sphere of it in water absorbs with its most prominent peak at 1.01 eV, where its cross-section for each volume is 9.6 μm² per μm³ and ε is −0.12 + 6.1i for the polarisation that absorbs most. By 5 eV that cross-section has risen further, to 63. The sphere's plasmon needs ε₁ near −3.5 and a small ε₂.", "From 1.02 eV to 2.83 eV, ε₁ is negative for one polarisation and positive for another, and that is the widest of several such stretches. But to count as hyperbolic it has to be larger in size than ε₂ in both, and no such range is 0.05 eV wide. Within that stretch it comes nearest at 2.36 eV, where ε is 11 + 7.3i along a, 4.0 + 13i along b and −3.3 + 10i along c.", "The remaining notes are on the crystal's structure and ground state.", "Another structure of this formula, one from Alexandria in space group Immm, lies 19 meV per atom below the crystal."]}, "run_times": {"this_property": ["r²SCAN+rVV10 single point with independent-particle optics (11 atoms, 196 k-points, 98-point k-mesh for the optics, 204 bands, k·p interpolation between the k-points): 64 s on 16 vCPUs (Intel Xeon)."]}}